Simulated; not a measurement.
{"formula": "BaPdAuSn2", "space_group": "P4/nmm", "property": "Bader charges", "method": {"name": "r²SCAN, with Bader's analysis of the density", "program": "our DFT code", "known_error": "In our tests on over 100 crystals, our DFT code's and VASP's mean charges of an element differed by 0.01 e in the median, and by about 0.3 e at most, in perchlorates, where our DFT code's match a calculation with all the electrons."}, "notes": ["Sites are numbered by element in the order of the structure's list, and are given only where an element's atoms differ by 0.05 e or more.", "A Bader charge is not an oxidation state: in a salt it's usually smaller, and in an alloy it also counts how the atoms share the space.", "Our own script averages the atoms' charges, and gives any maximum of the density on a bond between two like atoms of a non-metal or metalloid to those atoms.", "Electrons between the atoms, as in an electride, count as an atom's unless the density has a maximum there.", "The values leave out spin–orbit coupling."], "values": {"mean_charges_e": {"Ba": 1.29, "Pd": -0.9, "Au": -0.83, "Sn": 0.22}, "charges_of_unlike_sites_e": {"Sn1": 0.17, "Sn2": 0.27}, "mean_basin_volumes_Å3": {"Ba": 26.4, "Pd": 24.6, "Au": 26.5, "Sn": 24.5}}, "structure": {"origin_choice": 2, "cell": {"a": 4.823, "c": 10.878}, "sites": [["Ba", "2c", 0.25, 0.25, 0.2461], ["Pd", "2c", 0.25, 0.25, 0.619], ["Au", "2a", 0.75, 0.25, 0], ["Sn", "2b", 0.75, 0.25, 0.5], ["Sn", "2c", 0.25, 0.25, 0.8676]], "relaxed_in": "r²SCAN", "starting_structure": "a calculated one from the Open Quantum Materials Database"}, "ground_state": {"method": "r²SCAN", "program": "our DFT code", "energy_above_hull_meV_per_atom": 0, "magnetic_order": "none"}, "run_times": {"this_property": ["Our DFT code, r²SCAN single point with Bader charges (10 atoms, 384 k-points): 34 s on 4 vCPUs (AMD EPYC)."]}}